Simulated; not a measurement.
{"material": "amorphous Ge₃₇Si₁₈Se₄₅", "family": "infrared chalcogenide glasses", "design": {"base": "Se", "second": "Ge", "second_percent": 37, "third": "Si", "third_percent": 18, "fourth": null, "fourth_percent": 0}, "nominal_atomic_percent": {"Ge": 37.0, "Se": 45.0, "Si": 18.0}, "method": "One cell of this glass, which learned potentials quenched from the melt and DFT then relaxed. One cell's values scatter about the glass's. The melts were cooled under a load, which was chosen to bring six trial glasses near their measured densities. So fast a quench leaves more disorder than a real glass has, and the composition may really crystallise or unmix. VASP then calculated the cells in r²SCAN+rVV10 at one k-point, without spin. A cell counts as relaxed if no force is over 0.15 eV/Å. A learned potential proposes how the ions follow a strain or a field, and directions in which it slides are pinned. That can leave one cell's modulus a fifth too high. The moduli are Voigt's averages, an upper bound. Neighbours are counted within 0.4 Å of the sum of their covalent radii but not across four-membered rings, and their means are over the atoms. The mean bond length averages each kind of bond's median. The formation energy is from the elements' crystals and molecules, whose runs had their own cutoff and k-meshes, with no correction. The electrons' responses are plain r²SCAN's. The spectrum is of independent electrons on a finer mesh, with the empty bands raised by HSE06's shift. Tauc's line is fitted where α is 100,000 to 400,000 per cm. The index is at 1550 nm, from that spectrum alone. The index leaves out the defects' absorption, below the Tauc gap or under 0.25 eV in r²SCAN. A nearly gapless cell's index can be a fifth from the others'.", "check_against_measurements": {"summary": "Against measurements on chalcogenide films and glasses, this method's mean error, and its root-mean-square error in a change, were: density 3% low and 4% (32 cases, and 1 with no value); Young's modulus 14% low and 20% (32 cases); index 7% high and 11% (18 cases); dielectric constant κ 4% high and 24% (8 cases, and 2 with no value); Tauc gap 22% low and 29% (27 cases). Over amorphous materials of all sorts, they were 1% high and 2% for 50 bond lengths, and 1% high and 13% for 53 coordination numbers. Between like materials the Tauc gap did no better than predicting no change. There were too few cases to judge dielectric constant κ. No formation energy or thermal conductivity was compared.", "properties": {"density": {"bar": "met", "least_change_taken_as_resolved": "10%"}, "Young's modulus": {"bar": "missed, with an error in a change of 20%, against a bar of 13% and 44% for predicting no change", "least_change_taken_as_resolved": "22%"}, "refractive index": {"bar": "missed, with an error in a change of 11%, against a bar of 3.5% and 22% for predicting no change", "least_change_taken_as_resolved": "13%"}, "mean bond length": {"bar": "missed, with an error in a change of 2.7% among films, against a bar of 2% and 22% for predicting no change", "least_change_taken_as_resolved": "4%"}, "mean coordination number": {"bar": "missed, with an error in a change of 13% (15% among films), against a bar of 10% and 69% for predicting no change", "least_change_taken_as_resolved": "17%"}}, "failed": {"Tauc gap, between like materials": "an error in a change of 29%, against a bar of 9% and 24% for predicting no change"}}, "atoms_in_the_cell": {"Ge": 37, "Se": 45, "Si": 18}, "density_g_per_cm3": 4.15, "youngs_modulus_gpa": 31.389, "mean_coordination": 3.12, "mean_bond_length_angstrom": 2.426, "formation_energy_ev_per_atom": -0.122, "refractive_index": 3.36, "tauc_gap_ev": 0.829, "bulk_modulus_gpa": 19.282, "shear_modulus_gpa": 12.773, "hse06_gap_between_levels_at_gamma_ev": 0.819, "failures": ["It gave no response to a field. Its ε∞ was very uneven or far too large, as a level in the gap can make it, and is left out."], "structure_from_the_learned_potential": {"cubic_cell_side_angstrom": 13.855, "positions_angstrom": {"Ge": [[6.447, 13.456, 11.447], [8.83, 13.163, 10.573], [13.546, 4.05, 13.053], [11.057, 3.264, 10.104], [6.008, 11.303, 12.616], [13.361, 13.136, 5.078], [3.65, 5.134, 8.445], [7.344, 8.537, 1.2], [9.268, 4.958, 13.028], [4.378, 3.09, 11.687], [6.117, 1.714, 12.667], [4.811, 5.314, 10.726], [8.833, 7.193, 7.624], [1.574, 5.01, 0.662], [5.126, 9.979, 0.883], [1.853, 11.564, 12.403], [11.47, 4.392, 7.939], [5.098, 12.757, 9.512], [0.946, 5.535, 3.111], [7.618, 6.859, 13.188], [3.81, 13.779, 7.629], [1.321, 4.326, 9.064], [3.913, 4.2, 0.075], [0.759, 2.917, 11.058], [8.117, 3.115, 5.2], [4.053, 8.281, 13.121], [5.109, 12.789, 1.818], [5.255, 6.162, 12.992], [3.07, 9.625, 11.281], [8.325, 10.519, 12.604], [6.4, 0.825, 4.386], [11.509, 4.968, 11.826], [9.134, 1.8, 10.506], [9.8, 8.032, 9.888], [6.758, 6.554, 6.268], [7.854, 11.396, 4.228], [13.474, 8.754, 10.169]], "Se": [[9.46, 9.228, 6.5], [8.976, 10.231, 0.995], [10.135, 11.955, 12.085], [0.845, 11.578, 3.978], [7.14, 4.986, 9.977], [12.61, 9.81, 8.207], [12.155, 11.481, 1.12], [2.471, 5.012, 4.896], [4.487, 2.947, 2.042], [5.676, 10.211, 4.162], [6.158, 4.197, 6.389], [12.658, 4.827, 3.982], [4.4, 2.653, 8.763], [9.572, 1.303, 0.037], [13.402, 10.642, 11.776], [13.625, 13.055, 7.448], [0.379, 1.291, 4.08], [2.59, 0.651, 13.646], [11.298, 8.046, 13.279], [4.706, 7.688, 6.638], [12.322, 8.621, 3.741], [6.794, 12.921, 6.16], [9.356, 12.109, 8.433], [10.59, 1.793, 3.328], [3.351, 11.357, 6.9], [12.816, 1.496, 10.057], [2.18, 8.762, 4.656], [2.662, 13.476, 10.027], [8.451, 7.87, 3.226], [9.988, 5.388, 6.374], [13.386, 5.764, 8.177], [7.559, 4.291, 3.178], [1.427, 2.595, 7.343], [8.021, 1.746, 8.345], [6.435, 8.779, 9.717], [4.904, 6.831, 2.868], [7.427, 13.35, 2.54], [1.876, 8.287, 9.625], [11.608, 2.22, 6.604], [10.398, 4.875, 1.294], [1.738, 7.245, 13.458], [13.074, 2.186, 0.64], [4.043, 13.66, 4.037], [11.246, 12.194, 4.536], [2.195, 10.77, 0.949]], "Si": [[11.761, 7.272, 11.109], [3.602, 6.99, 4.754], [0.929, 8.903, 1.023], [8.016, 8.435, 11.382], [13.476, 1.405, 7.791], [10.312, 9.969, 8.516], [6.509, 3.384, 8.535], [5.126, 10.523, 10.515], [0.614, 7.981, 3.17], [12.441, 2.613, 4.364], [10.925, 2.691, 1.226], [8.288, 2.725, 12.596], [4.856, 11.898, 5.36], [4.712, 1.11, 0.692], [6.927, 6.35, 3.868], [12.858, 9.649, 13.799], [2.647, 1.478, 11.51], [12.627, 10.851, 3.286]]}}, "structure_relaxed_by_dft": {"cubic_cell_side_angstrom": 13.924, "positions_angstrom": {"Ge": [[6.442, 13.483, 11.56], [8.839, 13.197, 10.662], [13.635, 4.174, 12.95], [10.986, 3.282, 9.99], [5.867, 11.322, 12.68], [13.504, 13.262, 5.005], [3.599, 5.222, 8.432], [7.271, 8.511, 1.297], [9.269, 4.902, 12.973], [4.373, 3.144, 11.79], [6.133, 1.714, 12.747], [4.852, 5.352, 10.754], [8.959, 7.21, 7.706], [1.493, 5.039, 0.752], [4.955, 9.93, 0.907], [1.908, 11.516, 12.469], [11.572, 4.358, 7.852], [5.142, 12.826, 9.564], [1.25, 5.473, 3.365], [7.685, 6.845, 13.321], [3.788, 13.917, 7.724], [1.327, 4.253, 9.1], [3.831, 4.327, 0.042], [0.713, 2.856, 11.071], [8.102, 3.031, 5.19], [4.082, 8.255, 13.107], [5.049, 12.939, 1.904], [5.317, 6.158, 13.018], [3.062, 9.575, 11.267], [8.198, 10.525, 12.716], [6.432, 0.95, 4.372], [11.503, 4.9, 11.768], [9.129, 1.75, 10.511], [9.785, 8.086, 9.993], [6.891, 6.575, 6.375], [7.88, 11.571, 4.159], [13.456, 8.749, 10.264]], "Se": [[9.465, 9.291, 6.591], [8.828, 10.328, 1.064], [10.096, 11.839, 12.097], [0.929, 11.699, 3.922], [7.205, 4.988, 9.976], [12.587, 9.934, 8.366], [12.21, 11.428, 1.129], [2.532, 5.272, 5.602], [4.498, 3.054, 1.992], [5.677, 10.428, 4.107], [6.22, 4.197, 6.409], [12.841, 4.882, 4.006], [4.35, 2.762, 8.737], [9.711, 1.251, 13.868], [13.5, 10.61, 11.89], [13.691, 13.139, 7.383], [0.444, 1.345, 4.025], [2.668, 0.577, 13.667], [11.343, 8.04, 13.371], [4.968, 7.882, 6.795], [12.529, 8.702, 3.842], [6.835, 13.099, 6.146], [9.182, 12.09, 8.524], [10.736, 1.835, 3.236], [3.382, 11.499, 6.911], [12.775, 1.507, 9.99], [2.346, 8.902, 4.606], [2.678, 13.52, 10.09], [8.503, 7.928, 3.291], [10.123, 5.49, 6.395], [13.474, 5.714, 8.222], [7.807, 4.38, 3.229], [1.395, 2.581, 7.325], [7.893, 1.63, 8.432], [6.466, 8.811, 9.764], [4.934, 6.763, 3.11], [7.434, 13.564, 2.523], [1.768, 8.248, 9.661], [11.656, 2.224, 6.499], [10.487, 4.853, 1.138], [1.788, 7.279, 13.507], [13.209, 2.233, 0.469], [4.06, 0.01, 4.123], [11.387, 12.298, 4.489], [2.213, 10.765, 0.964]], "Si": [[11.737, 7.246, 11.195], [3.699, 7.107, 5.036], [0.983, 8.843, 1.08], [7.979, 8.44, 11.495], [13.485, 1.412, 7.754], [10.283, 10.033, 8.62], [6.5, 3.392, 8.562], [5.104, 10.543, 10.518], [0.736, 7.926, 3.262], [12.571, 2.683, 4.287], [11.082, 2.686, 1.106], [8.343, 2.647, 12.649], [4.879, 12.097, 5.367], [4.753, 1.175, 0.723], [7.031, 6.376, 3.978], [12.959, 9.594, 13.91], [2.677, 1.469, 11.541], [12.78, 10.9, 3.292]]}}, "run_times": ["melt and quench on a learned NEP in LAMMPS, and an anneal on PET-MAD-S 1.6, 6 runs (100 atoms): 889 to 1,279 s each on 4 vCPUs (AMD EPYC, Intel Xeon).", "r²SCAN+rVV10 relaxation in VASP, 6 runs (100 atoms): 501 to 879 s each on 16 vCPUs (AMD EPYC, Intel Xeon).", "r²SCAN response to a field in VASP, 4 runs (100 atoms): 1,395 to 2,387 s each on 16 vCPUs (AMD EPYC, Intel Xeon).", "r²SCAN+rVV10 force constants in VASP, 4 runs (100 atoms): 427 to 609 s each on 16 vCPUs (AMD EPYC, Intel Xeon).", "r²SCAN+rVV10 elastic constants in VASP, 6 runs (100 atoms): 692 to 967 s each on 16 vCPUs (AMD EPYC, Intel Xeon).", "HSE06 levels in VASP, 4 runs (100 atoms): 107 to 174 s each on 16 vCPUs (AMD EPYC, Intel Xeon).", "r²SCAN optical spectrum in VASP, 4 runs (100 atoms): 391 to 599 s each on 16 vCPUs (AMD EPYC, Intel Xeon)."]}